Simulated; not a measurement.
{"material": "amorphous Ni₅₀W₂₄Ta₁₄B₁₂", "nominal_atomic_percent": {"B": 12.0, "Ni": 50.0, "Ta": 14.0, "W": 24.0}, "how_its_cells_were_made": "The learned potential PET-MAD-S 1.6 cooled 6 melts of about 100 atoms (starting temperature 4400 to 4500 K) at 120 K/ps, with its pressure corrected to DFT's, to 45% of their starting temperature, and then to 300 K in a few ps. VASP, in r²SCAN at one k-point, without spin, then relaxed each glass's atoms and volume at 0 K. So fast a quench leaves more disorder than a real glass has, and the composition may really crystallise or unmix.", "cell": "Number 4 of 5. One cell's values scatter about the glass's.", "atoms_in_the_cell": {"B": 12, "Ni": 50, "Ta": 14, "W": 24}, "structure": {"method": "A learned potential's quench, relaxed in r²SCAN by VASP.", "cubic_cell_side_angstrom": 10.731, "positions_angstrom": {"B": [[1.62, 7.4, 5.67], [9.66, 2.18, 5.7], [9.75, 4.6, 3.84], [0.63, 7.1, 8.55], [8.98, 7.77, 1.77], [4.28, 1.9, 1.26], [4.76, 7.12, 8.5], [5.65, 3.18, 3.8], [10.7, 9.81, 6.8], [0.76, 4.73, 3.55], [2.08, 2.37, 8.67], [7.14, 10.38, 6.44]], "Ni": [[10.18, 1.66, 1.35], [1.66, 8.43, 7.34], [8.38, 1.26, 3.04], [6.26, 2.15, 2.23], [2.63, 9.95, 5.64], [5.74, 7.32, 4.48], [8.67, 7.8, 8.96], [10.69, 9.07, 8.76], [3.92, 1.01, 6.59], [5.51, 2.34, 10.34], [7.96, 1.74, 6.69], [2.18, 9.04, 9.81], [8.76, 10.05, 7.6], [5.71, 5.57, 7.39], [5.79, 3.11, 6.67], [9.14, 8.29, 3.86], [1.25, 5.98, 7.02], [4.28, 5.91, 2.96], [4.03, 2.78, 4.93], [6.61, 6.5, 9.41], [9.71, 8.62, 0.05], [7.71, 6.61, 7.16], [2.5, 8.09, 1.31], [6.94, 4.1, 0.46], [4.57, 8.05, 10.31], [2.24, 9.93, 3.09], [6.51, 4.85, 2.97], [7.59, 8.5, 5.73], [5.74, 6.18, 0.96], [0.93, 2.04, 10.18], [0.53, 0.76, 5.79], [10.04, 0.3, 9.94], [0.59, 9.03, 4.85], [9.84, 6.01, 2.41], [3.04, 3.14, 10.7], [0.91, 10.06, 0.79], [2.75, 6.8, 8.98], [3.37, 4.9, 7.4], [1.72, 6.14, 2.56], [3.5, 10.11, 0.97], [4.05, 2.76, 8.33], [7.89, 1.71, 0.49], [8.32, 1.53, 9.0], [0.22, 6.56, 4.53], [7.31, 7.11, 2.65], [2.24, 1.29, 4.33], [4.81, 3.95, 1.44], [7.79, 10.13, 9.76], [0.09, 0.07, 3.16], [7.97, 4.33, 6.66]], "Ta": [[8.19, 6.07, 4.76], [5.96, 0.72, 8.19], [4.77, 4.81, 9.6], [9.05, 10.65, 5.05], [0.46, 6.59, 0.11], [1.96, 1.35, 1.66], [10.35, 2.33, 7.86], [4.34, 0.6, 3.23], [5.92, 0.02, 0.67], [3.03, 7.85, 3.98], [0.09, 2.54, 3.78], [8.9, 10.22, 1.56], [7.21, 3.66, 8.79], [3.15, 5.83, 0.63]], "W": [[2.08, 2.86, 6.47], [5.17, 9.58, 5.59], [9.63, 5.5, 8.33], [1.42, 4.51, 9.15], [6.46, 8.68, 8.01], [0.36, 8.31, 2.42], [7.09, 8.3, 0.42], [2.51, 5.13, 4.96], [9.59, 3.68, 10.26], [3.9, 9.45, 8.06], [9.96, 7.7, 6.6], [8.71, 3.61, 2.06], [5.15, 4.98, 5.14], [6.24, 1.22, 4.99], [0.82, 4.01, 1.2], [2.84, 3.58, 2.87], [5.02, 8.38, 2.19], [7.93, 3.25, 4.51], [1.59, 0.24, 8.02], [3.49, 0.79, 9.78], [8.46, 6.01, 0.28], [3.88, 7.28, 6.46], [10.48, 4.31, 5.97], [6.91, 9.64, 3.44]]}}, "density": {"method": "The volume that VASP's r²SCAN gave after the learned potential's quench.", "known_error": "Against 31 measured amorphous metals it was 3% high on average, and its root-mean-square error in a change was 9%.", "g_per_cm3": 13.5}, "resistivity": {"method": "Calculated by the Kubo–Greenwood formula, in r²SCAN without spin, by our plane-wave PAW DFT code, at 500 eV on a shifted 3×3×3 mesh. The formula's delta function is broadened to a half-width of 0.1 eV at 1/e of its height. The conductivity is averaged over the axes. The structure is VASP's relaxed one, with no thermal motion, so the temperature enters only by the Fermi function. Spin–orbit coupling, localisation beyond the cell, and a real sample's impurities, voids and surfaces are left out.", "known_error": "It narrowly missed our bar on 93 measured amorphous metals with under 40% of Mn, Fe and Co. It was about 10% low on average, and the root-mean-square error of the logarithm was 26% (32% among films), against 53% for one constant. By a split made afterwards, the 71 that are based on transition metals give 21% against 28%, with 83% of clearly different pairs in the right order, where our bar is 85%. All ten that measure over 300 µΩ cm came out at 0.4 to 0.7 of that. Only one of the 93 held nitrogen, and none was a boride or phosphide of an early transition metal.", "cautions": ["Some of these results are doubtful; see the notes after them."], "at_300_k_microohm_cm": 155.0, "at_other_broadenings_microohm_cm": {"0.05 eV": 162.0, "0.2 eV": 152.0, "0.4 eV": 145.0}, "notes_on_the_results": {"cautions": ["In this cell, the program found no broadening at which the conductivity is level at 300 K.", "Among the checked alloys that were calculated at 100 to 200 µΩ cm, one constant did as well as this method (22%), so a small difference from another such alloy may not be real."]}}, "density_of_states": {"method": "Our sums over the same levels, in r²SCAN without spin, by our plane-wave PAW DFT code, each broadened by exp(−x²/s²) with s = 0.15 eV, and counting both spins.", "known_error": "It wasn't checked against measurements. A measured Sommerfeld coefficient is larger than the bare one, by the electrons' coupling to vibrations and spins.", "at_the_fermi_level_per_ev_and_atom": 0.71}, "run_times": ["r²SCAN ground state and Kubo–Greenwood sums in our DFT code (100 atoms): 232 s on 16 vCPUs (AMD EPYC)."]}